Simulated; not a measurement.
{"title": "the first reaction of Cl₂ near the C–Si back bond of (*Si)₂CCl₂, on Si(100)-(2×1), with one Cl on each dimer atom (after 1 Cl₂)", "sort": "an etchant's first reaction at a bond", "process": "chemical etching, by neutral molecules or atoms in a vacuum, with no ions, light or solvent", "equation": "the surface + Cl₂(g) → Cl (on a further Si50) + Cl (on a further Si53), with the surface's Si50–Si53 parted", "notation": "A star marks an atom that is bound to the rest of the solid, a dot a dangling bond, and (g) one molecule or atom in the gas.", "surface": "Si(100)-(2×1), with one Cl on each dimer atom. C took the place of the reacting Si atom. The surface had already been through (*Si)₂(*SiCl)CCl + Cl₂(g) → (*Si)₂CCl₂ + *SiCl₂. Each earlier step gave the lowest such product that a search found, whatever its barrier.", "molecules": ["Cl₂, chlorine"], "method": {"slab": "The slab was cut from the bulk crystal, with 7 atomic layers and an H-capped back. The lowest 2 layers and their H are held. For this record DFT relaxed all but the 32 held atoms of the slab's 82 (Si₅₅CH₁₆Cl₁₀), in a periodic cell of 10.87 by 10.87 Å at 90° (1.18 nm²) that is 27.5 Å high. The cell's sides and the held atoms' places were set beforehand, with our DFT code, another plane-wave PAW code.", "dft": "Plane-wave PAW DFT in VASP 6.6.1, with a cutoff of 500 eV, a 2×2 mesh of k-points shifted from Γ by 0.5 and 0.5 of a step, Gaussian smearing of 0.01 eV and a dipole correction. Each gas is one molecule in a box, at the same cutoff. The PAW datasets are VASP's C_GW_new, Cl_h, H_GW and Si, whose projectors are applied in real space on slabs. Structures were converged on r²SCAN+rVV10's own forces, to 0.03 eV/Å unless a doubt says otherwise, by our optimiser, in which a learned potential only chooses the next point. Each energy is then a single point from a fresh start, with its total moment held at a whole number. Where a closed shell on a slab had orbitals that polarise easily, or a narrow gap, a start with opposed moments was tried too, and a triplet if that won, if the gap was narrow or, in r²SCAN+rVV10, if one atom had filled and empty levels close together. A molecule with a small gap was tried at other total moments. Other methods began from r²SCAN+rVV10's moments, and on a slab kept an open shell's total. The lowest state is given, and that search can miss a lower one. The values in HSE06-D3(BJ), rev-vdW-DF2 and RPBE are such single points on r²SCAN+rVV10's structures, and not those methods' own minima or saddles. RPBE has no dispersion term, so can put a state that dispersion binds, as it does a large adsorbed molecule, far too high. Short launches in RPBE start each run, seed its spins, and print the charges of r²SCAN+rVV10's orbitals, which they then hold still. Their energies and forces, of which VASP can warn, aren't used. HSE06's exact exchange is on VASP's coarser grid (PRECFOCK = Fast), which by an estimate puts about 1% of such cases off by 0.02 to 0.05 eV, or over 10% of a small value.", "search": "Paths were searched with the potential PET-MAD (PET-MAD-S 1.6, learned from r²SCAN without spin), with D3(BJ) added. From 5 choices of reacting atoms it relaxed 99 poses with the bonds half made, tried to climb from 22 of them to saddles, and drove the bonds from 10 other starts, and found 7 paths, repeats included. The choices were of these sorts: end on; side on. 3 of the lowest paths were then tried in DFT. The record gives one that runs downhill from the gas if there is one, and otherwise the lowest, preferring those without side reactions. Each saddle has a negative curvature in DFT, and was followed down on both sides. A lower path, or another reaction altogether, may exist. Any barrier between the gas and the path's start wasn't searched for in DFT. Beside those counts, a second search from 31 new starts, with another learned potential, offered DFT no further path. Paths that begin after some other reaction were refused. That was so for 1 of the first search's tries, so another reaction may come first.", "zero_point_terms": "They are harmonic, from the vibrations of 7 atoms at and around the reacting bonds, with all the others held. DFT's are from central differences of 0.03 Å, which soften the turning of an X–H, so that a free H₂'s or HF's reads up to about 200i cm⁻¹. "}, "known_errors": ["Where 17 saddles from the same search were set against experiments, mostly for small molecules on silicon and metals, r²SCAN+rVV10's energy from the gas was off by 0.38 eV on average (70% of their mean size), and too low in 16. Against seven measured activation energies of eliminations from silanes, halodisilanes and germanes in the gas, r²SCAN+rVV10 with zero-point terms was off by 0.18 eV on average (8%), and missed our mark on the changes between like reactions (0.28 eV off, or about 100% of their mean size). On those molecules ωB97M-V (7%) and CCSD(T) (5%) met our marks. The highest step of one atom's removal didn't predict the measured activation energies of eight whole etches of Si and SiO₂, and missed our mark. Three of those, all by halogens or their atoms, had a stage for which no path to a stable product was found, and the other five were off by 0.8 eV on average (about 80%). These checks, and any counts of repeated searches, are from calculations in our DFT code, another code. The quickest 26 of 28 steps that were searched afresh in both codes had the same sort of outcome, though in one a search found only a part of the path. Their r²SCAN+rVV10 barriers and other energies differed by a mean 0.018 eV (under 2%), and by at most 0.05 eV but for two reaction energies (0.13 and 0.28 eV), whose searches probably found different products. The other 2 weren't compared.", "In a random 44 steps with a whole barrier, a harder search from another seed moved that by a mean 0.04 eV (3%), and lowered no highest saddle by over 0.05 eV, but in two it found only a barrier 0.3 or 0.5 eV (5 or 48%) higher. Of eight with a partial or stray path, it lowered one by 1.05 eV (75% of those barriers' mean). Of 11 with no barrier, it gave a saddle in one. ", "Energies are electronic ones, extrapolated to no smearing, with no zero-point, thermal or entropy terms and no spin–orbit coupling. They hold for this slab and coverage, and the slab's size wasn't varied for this case.", "A surface that earlier steps prepared may not be in its lowest form. ", "Only this bond was searched, so the etchant may react more easily at another. "], "doubts": ["Some of these results are doubtful; see the notes after them."], "reacting_bonds": {"mechanism_searched": "A search for the cleavage of just this bond found no path from the whole etchant and surface. So this one asked only for one Cl–Cl bond's parting beside it, and the equation tells what followed.", "how_the_search_began": "end on", "bonds_to_break": ["Cl83–Cl84"], "pairs_that_the_search_drew_together": ["C49–Cl83"]}, "outcome": "One saddle was found on the path.", "values": [{"quantity": "barrier", "definition": "The energy of the saddle less that of the path's start.", "eV": {"r²SCAN+rVV10": 0.68, "HSE06-D3(BJ)": 0.83, "rev-vdW-DF2": 0.56, "RPBE": 1.18}, "agreement": "The slab's 3 methods with dispersion span 0.27 eV, or 40% of r²SCAN+rVV10's value.", "zero_point_term_to_add_eV": {"r²SCAN+rVV10": 0.01}}, {"quantity": "saddle's energy from the gas", "definition": "The energy of the saddle less that of the reactants apart. It's negative where the saddle lies below the gas's level.", "eV": {"r²SCAN+rVV10": 0.47, "HSE06-D3(BJ)": 0.58, "rev-vdW-DF2": 0.34, "RPBE": 1.3}, "agreement": "The slab's 3 methods with dispersion agree on the sign, and span 0.24 eV, or 51% of r²SCAN+rVV10's value. RPBE, without dispersion, has the same sign as r²SCAN+rVV10.", "zero_point_term_to_add_eV": {"r²SCAN+rVV10": 0.01}}, {"quantity": "reverse barrier", "definition": "The energy of the saddle less that of the path's end.", "eV": {"r²SCAN+rVV10": 2.14, "HSE06-D3(BJ)": 2.22, "rev-vdW-DF2": 1.9, "RPBE": 1.28}, "agreement": "The slab's 3 methods with dispersion span 0.32 eV, or 15% of r²SCAN+rVV10's value.", "zero_point_term_to_add_eV": {"r²SCAN+rVV10": -0.03}}, {"quantity": "largest rise", "definition": "Each method's own largest rise from one state to a later one, between the reactants and the products, among the states that it calculated. In r²SCAN+rVV10 it's from the path's start to the saddle.", "eV": {"r²SCAN+rVV10": 0.68, "HSE06-D3(BJ)": 0.83, "rev-vdW-DF2": 0.56, "RPBE": 1.3}, "agreement": "The slab's 3 methods with dispersion span 0.27 eV, or 40% of r²SCAN+rVV10's value.", "zero_point_term_to_add_eV": {"r²SCAN+rVV10": 0.01}}, {"quantity": "adsorption energy", "definition": "The energy of the path's start less that of the reactants apart. It's negative where the gas binds, before it reacts. Only places near the reacting sites were searched.", "eV": {"r²SCAN+rVV10": -0.22, "HSE06-D3(BJ)": -0.25, "rev-vdW-DF2": -0.22, "RPBE": 0.12}, "agreement": "The slab's 3 methods with dispersion agree on the sign, and span 0.03 eV, or 14% of r²SCAN+rVV10's value. RPBE, without dispersion, has the opposite sign to r²SCAN+rVV10.", "zero_point_term_to_add_eV": {"r²SCAN+rVV10": 0.01}}, {"quantity": "reaction energy", "definition": "The energy of the path's end less that of the reactants apart. It's negative where the step releases energy. The product is the minimum in which this path ends, and may not be the lowest.", "eV": {"r²SCAN+rVV10": -1.68, "HSE06-D3(BJ)": -1.64, "rev-vdW-DF2": -1.56, "RPBE": 0.01}, "agreement": "The slab's 3 methods with dispersion agree on the sign, and span 0.12 eV, or 7% of r²SCAN+rVV10's value.", "zero_point_term_to_add_eV": {"r²SCAN+rVV10": 0.05}}], "rate_constants": {"about": "log₁₀ of rates in s⁻¹ over one saddle at one site, by harmonic transition-state theory. Each takes its method's energies, and r²SCAN+rVV10's quantum vibrations of the atoms that the zero-point terms cover, with those under 50 cm⁻¹ raised to that. The spread is that of the methods with dispersion. It isn't the whole error, since tunnelling, other paths, anharmonic motion and the other atoms' entropy are left out. None is given where a barrier is too low for the theory, or from a molecule that the method binds by under 3kT. They haven't been checked against measurements, and aren't rates of growth or etching.", "tables": [{"of": "From the gas over the saddle. It's for a free site and an ideal gas at 1 Torr, and holds while adsorbed molecules mostly desorb again. None is given where they would mostly fill the site.", "rates": [{"celsius": 25, "log10_per_second": {"r²SCAN+rVV10": -6.4, "HSE06-D3(BJ)": -8.4, "rev-vdW-DF2": -4.3, "RPBE": -20.4}, "spread_in_decades": 4.1}, {"celsius": 250, "log10_per_second": {"r²SCAN+rVV10": -2.7, "HSE06-D3(BJ)": -3.8, "rev-vdW-DF2": -1.5, "RPBE": -10.7}, "spread_in_decades": 2.3}, {"celsius": 600, "log10_per_second": {"r²SCAN+rVV10": -0.6, "HSE06-D3(BJ)": -1.2, "rev-vdW-DF2": 0.1, "RPBE": -5.4}, "spread_in_decades": 1.3}]}, {"of": "From the path's start over the saddle. The molecule can desorb instead, so this doesn't rank gases by how readily they react.", "rates": [{"celsius": 25, "log10_per_second": {"r²SCAN+rVV10": -0.2, "HSE06-D3(BJ)": -2.7, "rev-vdW-DF2": 1.9, "RPBE": null}, "spread_in_decades": 4.6}, {"celsius": 250, "log10_per_second": {"r²SCAN+rVV10": 4.8, "HSE06-D3(BJ)": 3.3, "rev-vdW-DF2": 6.0, "RPBE": null}, "spread_in_decades": 2.7}, {"celsius": 600, "log10_per_second": {"r²SCAN+rVV10": null, "HSE06-D3(BJ)": 6.5, "rev-vdW-DF2": null, "RPBE": null}}]}, {"of": "Backwards from the path's end over the saddle. ", "rates": [{"celsius": 25, "log10_per_second": {"r²SCAN+rVV10": -22.5, "HSE06-D3(BJ)": -23.9, "rev-vdW-DF2": -18.4, "RPBE": -7.9}, "spread_in_decades": 5.5}, {"celsius": 250, "log10_per_second": {"r²SCAN+rVV10": -7.0, "HSE06-D3(BJ)": -7.7, "rev-vdW-DF2": -4.6, "RPBE": 1.3}, "spread_in_decades": 3.1}, {"celsius": 600, "log10_per_second": {"r²SCAN+rVV10": 1.3, "HSE06-D3(BJ)": 0.8, "rev-vdW-DF2": 2.7, "RPBE": 6.3}, "spread_in_decades": 1.9}]}]}, "states": {"about": "All of these are r²SCAN+rVV10's, unless a key names another method. An atom's number is its place in the cell, and a bonded neighbour is any atom within about 1.3 times the sum of the covalent radii, which at a saddle can be a mere contact. Energies count from the surface before the step, with any arriving gas far away. An imaginary wavenumber is from DFT's curvature along a direction that the optimiser's model gave, so its size is roughly a lower limit. A slab's gap and edges are those of the whole thin slab at its k-points, surface states and underside included, so they aren't the material's own. Those points omit Γ, so they can overstate even the slab's gap, and serve only to compare states. Where a molecule has no bound empty level, its LUMO is a state of its box. The dipole is the whole cell's, and is positive where its positive end is on top. Bader's charges are left out where their basins were doubtful, and on a slab with covalent bonds between like atoms, where their signs can mislead. Hirshfeld's are on another scale, and are usually several times smaller. ", "in_order": [{"state": "the surface before the step", "is": "a minimum", "bonded_neighbours_Å": {"C49": "Cl73 1.80, Cl81 1.80, Si41 1.97, Si48 1.97"}, "hirshfeld_charges_e": {"C49": -0.1}, "gap_eV": {"r²SCAN+rVV10": 1.51, "HSE06-D3(BJ)": 1.97}, "band_edges_from_the_vacuum_eV": {"r²SCAN+rVV10": {"highest_filled": -6.2, "lowest_empty": -4.69}, "HSE06-D3(BJ)": {"highest_filled": -6.54, "lowest_empty": -4.57}}, "dipole_e_Å": -0.62}, {"state": "the arriving gas", "is": "a molecule of Cl₂", "lengths_Å": {"Cl83–Cl84": 1.99}, "bonded_neighbours_Å": {"Cl83": "Cl84 1.99", "Cl84": "Cl83 1.99"}, "hirshfeld_charges_e": {"Cl83": 0.0, "Cl84": 0.0}, "homo_lumo_gap_eV": {"r²SCAN+rVV10": 3.5, "HSE06-D3(BJ)": 4.8}}, {"state": "the path's start", "is": "a minimum", "energy_eV": -0.22, "lengths_Å": {"Cl83–Cl84": 1.99, "C49–Cl83": 5.1}, "bonded_neighbours_Å": {"C49": "Cl73 1.79, Cl81 1.80, Si41 1.96, Si48 1.96", "Cl83": "Cl84 1.99", "Cl84": "Cl83 1.99"}, "hirshfeld_charges_e": {"C49": -0.1, "Cl83": 0.01, "Cl84": 0.0}, "gap_eV": {"r²SCAN+rVV10": 1.52, "HSE06-D3(BJ)": 1.97}, "dipole_e_Å": -0.62}, {"state": "the saddle", "is": "a saddle", "energy_eV": 0.47, "lengths_Å": {"Cl83–Cl84": 2.09, "C49–Cl83": 4.02}, "bonded_neighbours_Å": {"C49": "Cl73 1.80, Cl81 1.80, Si48 1.95, Si41 1.97", "Cl83": "Cl84 2.09, Si50 2.69", "Cl84": "Cl83 2.09"}, "hirshfeld_charges_e": {"C49": -0.1, "Cl83": 0.02, "Cl84": -0.06}, "gap_eV": {"r²SCAN+rVV10": 1.2, "HSE06-D3(BJ)": 1.75}, "dipole_e_Å": -0.67, "other_bonds_since_the_reactants": "Si50–Cl83 formed"}, {"state": "the path's end", "is": "a minimum", "energy_eV": -1.68, "lengths_Å": {"Cl83–Cl84": 3.02, "C49–Cl83": 5.33}, "bonded_neighbours_Å": {"C49": "Cl73 1.79, Cl81 1.81, Si48 1.95, Si41 1.96", "Cl83": "Si53 2.09", "Cl84": "Si50 2.10"}, "hirshfeld_charges_e": {"C49": -0.11, "Cl83": -0.01, "Cl84": -0.12}, "gap_eV": {"r²SCAN+rVV10": 1.64, "HSE06-D3(BJ)": 2.09}, "dipole_e_Å": -0.61, "other_bonds_since_the_reactants": "Si50–Cl84 and Si53–Cl83 formed, and Si50–Si53 parted"}]}, "structures": {"about": "Positions in Å of the reacting groups and the atoms that hold them, with the vacuum along +z. The minima and saddles are r²SCAN+rVV10's. The slab is periodic in its plane, so two bonded atoms may be printed a cell apart.", "the path's start": "Si41 3.97 6.65 13.61; Si48 1.53 4.16 13.63; C49 2.71 5.45 14.52; Si50 5.77 7.60 14.89; Si53 7.60 6.00 14.94; Cl73 1.66 6.51 15.52; Cl81 3.63 4.49 15.73; Cl83 4.42 5.54 19.32; Cl84 2.61 6.27 18.98", "the saddle": "Si41 3.97 6.61 13.67; Si48 1.48 4.16 13.59; C49 2.66 5.40 14.53; Si50 5.70 7.69 14.95; Si53 7.71 5.98 15.00; Cl73 1.68 6.47 15.58; Cl81 3.45 4.25 15.68; Cl83 5.66 6.10 17.11; Cl84 4.63 5.66 18.87", "the path's end": "Si41 3.89 6.73 13.67; Si48 1.51 4.12 13.58; C49 2.65 5.43 14.46; Si50 5.17 8.14 15.21; Si53 8.20 5.57 14.92; Cl73 1.56 6.39 15.50; Cl81 3.55 4.41 15.65; Cl83 7.42 6.96 16.28; Cl84 4.50 7.26 17.00"}, "notes_on_the_results": {"doubts": ["The layer is crowded, with a Cl of the reacting atom 2.80 Å from another atom's, and the energies include that strain or its relief.", "By the path's end, Si50–Si53 parted too. The search didn't ask for that, and the energies include it."]}, "run_times": ["r²SCAN+rVV10 relaxation in VASP, with the learned potential PET-MAD choosing the steps, 2 runs (80 atoms): 346 to 830 s each on 16 vCPUs (AMD EPYC, Intel Xeon).", "r²SCAN+rVV10 single point in VASP, after a rough start in RPBE, 15 runs (80 to 84 atoms): 303 to 479 s each on 32 vCPUs (AMD EPYC, Intel Xeon).", "search for the lowest product with the learned potential PET-MAD and D3(BJ), 2 runs (82 to 84 atoms): 188 to 259 s each on 16 vCPUs (AMD EPYC).", "r²SCAN+rVV10 relaxation of a molecule in VASP, with the learned potential PET-MAD choosing the steps (2 atoms): 92 s on 8 vCPUs (AMD EPYC).", "r²SCAN+rVV10 single point of a molecule in VASP, after a rough start in RPBE (2 atoms): 130 s on 8 vCPUs (AMD EPYC).", "r²SCAN+rVV10 relaxation in VASP, with the learned potential PET-MAD choosing the steps, 10 runs (82 to 84 atoms): 443 to 1,288 s each on 32 vCPUs (AMD EPYC, Intel Xeon).", "relaxations with the learned potential PET-MAD and D3(BJ) (82 atoms): 100 s on 8 vCPUs (AMD EPYC).", "search for the step's paths with the learned potential PET-MAD and D3(BJ), 2 runs (84 atoms): 2,510 to 4,834 s each on 16 vCPUs (AMD EPYC).", "starts for a second search with the learned potential PET-MAD and D3(BJ), 2 runs (84 atoms): 191 to 282 s each on 8 vCPUs (AMD EPYC, Intel Xeon).", "searches for saddles and their ends with a learned potential, and not DFT, 2 runs (84 atoms): 116 to 290 s each on one shared H100.", "single points on a second search's paths with the learned potential PET-MAD and D3(BJ) (84 atoms): 85 s on 4 vCPUs (AMD EPYC).", "r²SCAN+rVV10 search for saddles and their ends in VASP, with the learned potential PET-MAD choosing the steps, 2 runs (84 atoms): 7,342 to 14,556 s each on 32 vCPUs (AMD EPYC).", "rev-vdW-DF2 single point of a molecule in VASP, after a rough start in RPBE (2 atoms): 137 s on 8 vCPUs (AMD EPYC).", "RPBE single point of a molecule in VASP, after a rough start in RPBE (2 atoms): 50 s on 8 vCPUs (AMD EPYC).", "HSE06-D3(BJ) single point of a molecule in VASP, after a rough start in RPBE (2 atoms): 31 s on 8 vCPUs (AMD EPYC).", "rev-vdW-DF2 single point in VASP, after a rough start in RPBE, 4 runs (82 to 84 atoms): 261 to 476 s each on 16 vCPUs (AMD EPYC).", "RPBE single point in VASP, after a rough start in RPBE, 4 runs (82 to 84 atoms): 156 to 195 s each on 16 vCPUs (AMD EPYC).", "HSE06-D3(BJ) single point in VASP, after a rough start in RPBE, 4 runs (82 to 84 atoms): 769 to 2,477 s each on 32 vCPUs (AMD EPYC, Intel Xeon).", "r²SCAN+rVV10 force constants by finite differences in VASP, 4 runs (82 to 84 atoms): 2,785 to 5,551 s each on 32 vCPUs (AMD EPYC).", "r²SCAN+rVV10 force constants by finite differences in VASP (2 atoms): 271 s on 8 vCPUs (AMD EPYC).", "search for open lines to the bond with the learned potential PET-MAD and D3(BJ) (84 atoms): 259 s on 16 vCPUs (Intel Xeon)."]}